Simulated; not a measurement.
{"formula": "Sn", "space_group": "Fd-3m", "property": "the elastic constants, and the bulk, shear and Young's moduli", "method": {"name": "small strains, starting from the crystal as relaxed in vdW-DF3-opt2", "program": "VASP 6.6.1", "run_in": "vdW-DF3-opt2", "as_run": ["VASP strained the relaxed crystal, in vdW-DF3-opt2."], "in_general": "The cell is strained slightly along each independent direction, its atoms are relaxed, and the elastic constants are read from the stresses, in the ground state's own method and magnetic order. The moduli are Hill's means for a dense polycrystal at 0 K. They say how a perfect crystal gives at first, and nothing of when it yields or breaks. Our DFT code, VASP or ABINIT gives the forces and stresses, and our own scripts fit the constants to them. Outside our DFT code they also relax the atoms, and they correct VASP's stress for its cutoff."}, "notes": ["VASP strained the relaxed crystal, in vdW-DF3-opt2."], "values": {"bulk_modulus_in_GPa": 38, "shear_modulus_in_GPa": 20, "Young's_modulus_in_GPa": 52}, "structure": {"origin_choice": 2, "cell": {"a": 6.594}, "sites": [["Sn", "8a", 0.125, 0.125, 0.125]], "relaxed_in": "vdW-DF3-opt2", "starting_structure": "a measured one from the Crystallography Open Database"}, "notes_on_the_results": {"notes": ["Elastic constants in GPa (atoms relaxed under strains of about 2%): C₁₁ = 57.0, C₁₂ = 28.7, C₄₄ = 25.8.", "A polycrystal, by Hill's mean: bulk modulus 38.1 GPa, shear modulus 20.3 GPa, Young's modulus 51.7 GPa, Poisson's ratio 0.27."]}, "run_times": {"this_calculation": ["The learned potential PET-OMat, finite-difference Hessian to precondition DFT's relaxation, 2 runs (2 atoms): 11 to 12 s each on 4 vCPUs (AMD EPYC).", "VASP, vdW-DF3-opt2 relaxation in a fixed cell for the elastic constants, 2 runs (2 atoms, 18×18×18 k-mesh, 3 steps): 4.5 to 6.2 min each on 16 vCPUs (AMD EPYC).", "Together these used 2.9 vCPU-hours."]}}